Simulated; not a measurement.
{"formula": "LiSr2TcN4", "space_group": "P2_1/m", "property": "refractive index and optical absorption", "method": {"name": "r²SCAN by independent particles, moved to HSE06's gap, without excitons, local fields, phonons or spin–orbit coupling", "program": "dft", "known_error": "In our tests on 54 crystals with direct gaps over 1.2 eV, it missed the refractive index measured below the gap by 3% on average, while Abbe numbers were about a quarter too high, and absorption near the edge was often only half the measured."}, "notes": ["The onsets share the error of HSE06's gap. In our tests on 150 semiconductors to which it gave 1 to 4 eV, HSE06 missed the measured gap by 0.3 eV on average, and was up to about 1 eV too narrow in ionic ones.", "The remaining notes are on the crystal's structure and ground state.", "The gap in r²SCAN is typically 20 to 30% too narrow, by our tests."], "structure": {"cell": {"a": 6.14, "b": 5.811, "c": 6.879, "beta": 106.35}, "sites": [["Li", "2e", 0.193, 0.25, 0.3102], ["Sr", "2e", 0.721, 0.25, 0.4327], ["Sr", "2e", 0.76, 0.25, 0.9433], ["Tc", "2e", 0.2157, 0.25, 0.7977], ["N", "2e", 0.3791, 0.25, 0.0605], ["N", "2e", 0.3989, 0.25, 0.6288], ["N", "4f", 0.0293, 0.0055, 0.7477]], "relaxed_in": "r²SCAN", "starting_structure": "a guess, made by putting other elements into another crystal's structure, and relaxing or resizing it with learned potentials"}, "values": {"refractive_index_at_long_wavelengths": 2.46, "electronic_permittivity": 6.06, "refractive_index_at_589_nm": 2.65, "refractive_index_at_589_nm_by_polarisation": {"along b": 2.58, "at 16° from a": 2.68, "at 32° from c": 2.68}, "birefringence_at_long_wavelengths": 0.076, "birefringence_at_589_nm": 0.099, "abbe_number": null, "onset_of_direct_absorption_at_1_per_μm_eV": 2.75, "onset_above_band_gap_eV": 0.42, "onset_of_direct_absorption_at_10_per_μm_eV": 3.4, "direct_absorption_at_589_nm_per_μm": 0, "efficiency_of_an_ideal_solar_cell_0.5_μm_thick_by_direct_absorption_percent": 7.2}, "ground_state": {"method": "r²SCAN", "program": "dft", "energy_above_hull_meV_per_atom": 0, "magnetic_order": "none"}, "notes_on_the_results": {"notes": ["Every transition is moved up by 0.62 eV, which makes the least direct gap 2.34 eV, as in HSE06. That is also its band gap, to within 0.02 eV.", "The transition across r²SCAN's least direct gap, at Γ, is forbidden or nearly so: its Kane energy 2|p|²/m is under 0.01 eV. The first transition at that point whose mean Kane energy is 1 eV or more lies 2.29 eV higher.", "Direct absorption that is under 1 per μm, but can still matter in a thick piece, begins at the least direct gap of 2.34 eV.", "Some polarisation reaches 1 per μm at 2.72 eV, and at 3.25 eV all of them do, a spread of 0.53 eV. The first polarisation lies at 21° from c and the last perpendicular to the bc plane, 70° apart.", "Up to 9 eV, the mean ε₂, smoothed by 0.1 eV, has peaks of 7.5 at 3.9 eV, 6.2 at 5.2 eV and 7.5 at 7.4 eV.", "The mean index rises by 0.1938 from 656 to 486 nm, for an Abbe number of 8.5, which doesn't count, since the crystal absorbs at or near those wavelengths.", "Sunlight (AM1.5G) offers 8.4 mA/cm² above the band gap of 2.33 eV, of which a film 500 nm thick on a mirror, with no reflection at its front, absorbs 3.9. With only the radiative loss of a perfect absorber with that gap, a film's efficiency would be 7.2%."]}, "run_times": {"this_property": ["HSE06 single point with band energies (16 atoms, 40 k-points, bands at 5 k-points): 11 s on 16 vCPUs (AMD EPYC).", "r²SCAN single point with independent-particle optics (16 atoms, 72 k-points, 36-point k-mesh for the optics, 138 bands, k·p interpolation between the k-points): 47 s on 4 vCPUs (AMD EPYC).", "r²SCAN single point with independent-particle optics (16 atoms, 72 k-points, 1 k-point for the optics, 54 empty bands): 44 s on 4 vCPUs (Intel Xeon).", "Together these used 9.0 vCPU-minutes."]}}